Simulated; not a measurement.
{"formula": "YAg2Au4Al", "space_group": "R-3m", "property": "orbital make-up of the electronic states", "method": {"name": "r²SCAN, with Löwdin's projections of the states", "program": "our DFT code", "known_error": "In our tests on 61 crystals, our DFT code and VASP agreed within 0.05 eV on a centre and 1 point on a share nine times in ten, but another choice of orbitals often changes a share by 10 to 60% of itself, and typically moves a centre by 0.1 eV, or by 0.3 for an early metal's d and 0.7 for a metal's p."}, "notes": ["Our DFT code projects the states on free atoms' orbitals, made orthogonal by Löwdin's method, and our own script averages over energy, so counts and shares are approximate.", "A shell's centre is the mean energy of the middle 80% of its filled states, over all its element's atoms, and its marks are the means around their 10% and 90% points. Its count includes its share of the bonds, so a formally empty shell has one too.", "Energies are from the Fermi level, and states are counted down to −12 eV, or −17 for Y 4d and Al 3p. A shell may have gaps between its marks, so its centre is a mean and needn't be a level. Weight in a distant band can pull a mark far out, and the centre too.", "Densities of states are of both spins, and are converged to about 5%, except beside narrow peaks and in dips. Those at the Fermi level are averaged over about 0.1 eV, so beside a steep edge they take in its tail.", "The d shell of Y is wide enough to take in part of the neighbours' states, so its weight in the filled states and at the Fermi level can be too high.", "These states are calculated without spin–orbit coupling, which would split Au 5d."], "caution": "Some of these results are doubtful; see the notes after them.", "values": {"filled_shells": {"Y 4d": {"electrons_per_atom": 2.2, "centre_eV": -3.15, "lower_mark_eV": -6.4, "upper_mark_eV": -0.4}, "Ag 4d": {"electrons_per_atom": 9.8, "centre_eV": -4.92, "lower_mark_eV": -6.3, "upper_mark_eV": -3.5}, "Au 5d": {"electrons_per_atom": 9.7, "centre_eV": -4.96, "lower_mark_eV": -6.3, "upper_mark_eV": -3.5}, "Al 3p": {"electrons_per_atom": 2.5, "centre_eV": -4.16, "lower_mark_eV": -7.1, "upper_mark_eV": -0.8}}, "states_at_the_fermi_level_per_eV_per_atom": 0.26, "mean_states_per_eV_per_atom_in_ranges_from_the_fermi_level": {"−1.5 to 0 eV": 0.31, "−0.3 to 0 eV": 0.28, "0 to 0.3 eV": 0.27, "0 to 1.5 eV": 0.35}, "shares_at_the_fermi_level_percent": {"Y 4d": 28, "Al 3p": 13, "Au 5d": 10, "Ag 4d": 4, "the rest": 45}, "states_at_the_fermi_level_per_eV_per_atom_of_its_element": {"Y 4d": 0.58, "Ag 4d": 0.043, "Au 5d": 0.055, "Al 3p": 0.27}}, "structure": {"cell": {"a": 4.735, "c": 22.79}, "sites": [["Y", "3a", 0, 0, 0], ["Ag", "6c", 0, 0, 0.2564], ["Au", "6c", 0, 0, 0.1333], ["Au", "6c", 0, 0, 0.3872], ["Al", "3b", 0, 0, 0.5]], "relaxed_in": "r²SCAN", "starting_structure": "a calculated one from the Alexandria database"}, "ground_state": {"method": "r²SCAN", "program": "our DFT code", "energy_above_hull_meV_per_atom": 93, "magnetic_order": "none"}, "notes_on_the_results": {"notes": ["Within 1.5 eV of the Fermi level the density of states, per eV and atom and averaged over about 0.1 eV, is highest (0.46) at +1.45 eV. Within 1.5 eV of the Fermi level it is lowest (0.26) at −0.40 eV.", "The rest of the states lies in shells that aren't named, such as most elements' outer s, or in no orbital, as between the atoms. At the Fermi level it is so large that the named shells are a poor description. Most metals' empty p shells aren't projected on, so their neighbours' counts and shares take in part of that weight."]}, "run_times": {"this_property": ["Our DFT code, r²SCAN single point with density of states (8 atoms, 9×9×9 k-mesh, 16×16×16 k-mesh for the density of states): 23 s on 16 vCPUs (Intel Xeon)."]}}